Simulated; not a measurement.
{"formula": "Ag2BiAsTe4", "space_group": "P2/m", "property": "electric field gradients and quadrupole couplings", "method": {"name": "r²SCAN+rVV10", "program": "dft", "known_error": "In our tests on 74 crystals, 83 quadrupole couplings of various elements lay typically 10% from the measured ones, and within 25% four times in five, though small ones can be far off."}, "notes": ["Spin–orbit coupling is left out, which can move the gradients at and beside Bi and Te. In our tests it moved some heavy elements' by next to nothing, and Bi's in Bi₂Se₃ by over half.", "The remaining notes are on the crystal's structure and ground state.", "r²SCAN+rVV10 puts Cu's and Ag's filled d levels too high, so such a compound's gap is typically 0.6 to 1.1 eV too narrow, and can close."], "caution": "Some of these results are doubtful; see the notes after them.", "structure": {"cell": {"a": 7.286, "b": 4.275, "c": 7.422, "beta": 109.68}, "sites": [["Ag", "1a", 0, 0, 0], ["Ag", "1f", 0, 0.5, 0.5], ["Bi", "1e", 0.5, 0.5, 0], ["As", "1g", 0.5, 0, 0.5], ["Te", "2m", 0.2391, 0, 0.733], ["Te", "2n", 0.2483, 0.5, 0.263]], "relaxed_in": "r²SCAN+rVV10", "starting_structure": "a calculated one from the Alexandria database"}, "values": {"sites": null}, "ground_state": {"method": "r²SCAN+rVV10", "program": "dft", "energy_above_hull_meV_per_atom": 43, "magnetic_order": "none"}, "notes_on_the_results": {"notes": ["The gradients are for atoms at rest. Vzz is the tensor's principal value of largest size, in 10²¹ V/m², and η its asymmetry. C_Q is the size of eQVzz/h, for ²⁰⁹Bi, which has spin 9/2 and Q = −422 mb (arXiv:2503.19488). A site's number counts its element's sites in the structure's order. None is given as a value, since a gradient at Bi didn't settle.", "The gradient at Bi didn't settle, since its Vzz of about +1.11 changes by 0.30 on a coarser mesh of k-points.", "Vzz at other sites: Ag1 −0.47, Ag2 +0.42, As −0.91 (with η = 0.93, so of unsure sign), Te1 +8.59, Te2 −8.26. Vzz at As is unsure, since it changes much with the k-points.", "At another element's site that isn't called unsure, a coarser mesh of k-points may change the gradient by up to a quarter, or by 0.04 × 10²¹ V/m² where it is small."]}, "run_times": {"this_property": ["r²SCAN+rVV10 single point with electric field gradients, 2 runs (8 atoms, 800 eV cutoff): 46 s (896 k-points) and 92 s (1,760 k-points) on 16 vCPUs (AMD EPYC)."]}}